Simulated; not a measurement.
{"material": "A free film of rutile (P4₂/mnm) GeO2 with (001) faces, 13 layers of cations thick, at its crystal's own lattice, bare", "series": ["A free film of rutile (P4₂/mnm) GeO2 with (001) faces, at its crystal's own lattice, bare. What changes is the thickness."], "method": "Plane-wave PAW DFT in VASP 6.6.1, with static nuclei and a 600 eV cutoff, on a neutral periodic film of Ge13O26 with 14 Å of vacuum and a dipole correction. It was cut from the crystal's r²SCAN+rVV10 structure (indexed on a cell of 4.404, 4.404 and 2.875 Å at 90.0°, 90.0° and 90.0°), with a face of 4.404 × 4.404 Å at 90.0°. Energies are on a 2×4 k-mesh that is shifted off Γ. Levels are on a 4×4 one with Γ, which can miss a band's edge, and so are HSE06's energies, as differences from r²SCAN+rVV10's. One-shot HSE06 is HSE06's energy and levels on r²SCAN+rVV10's orbitals, without self-consistency. There is no vibrational energy, substrate or electrode. The learned potential PET-MAD, with an electrostatic term of ours, relaxed 155 arrangements of a face on 1 cut between the layers of cations, with the inside held, and then 10 whole films. With its steps, r²SCAN+rVV10 relaxed 1 structure. No larger cell was searched, and no other phase unless the film fell into it. Every atom was free, with no symmetry. The other functionals' values are single points on that structure and on its crystal's. By our own marks, a film keeps its phase if at most a twentieth of its middle layers' bonds break, as few are new, and as vectors they lie within 0.35 Å of the crystal's on average. A bond that moves by over 1.2 Å counts as broken.", "known_errors": ["r²SCAN+rVV10's bare surface energies, as means over Wulff shapes, against 17 measured on oxides, nearly all by calorimetry on powders: 28% off on average (our mark is 25%), and 7 are too large in size; the changes between them are 79% off (mark 50%), and 37 of 49 go the right way. This missed our marks. The measurements disagree too: monoclinic ZrO2 has 3.45 J/m² by its heat of solution (Radha et al., 2009), and 1.93 by that of adsorbing water (Drazin and Castro, 2015).", "r²SCAN+rVV10's shifts of the outer atoms, against 18 from diffraction on TiO2, Al2O3, MgO and ZnO: 64% off on average (our mark is 40%), and 12 are too large in size; 16 of 18 have the right sign. This missed our marks.", "The crystals' ionisation energies in HSE06, one-shot or self-consistent, against 9 from photoemission on oxides and GaN: 7% off on average (our mark is 10%), and 3 are too large in size; the changes between them are 71% off (mark 50%), and 24 of 27 go the right way. This missed our marks.", "A search with twice the effort, from another seed, found a lower form, by over 0.02 J/m², in 0 of 40 bare films that keep their phase. The largest gain was 0.00 J/m², or 0% of their mean surface energy.", "The records give the forms so found, but a film with no such start may have missed as much.", "In PBEsol, Quantum ESPRESSO's energies for each area differ from VASP's by 1.1% on average, in 82 of our bare films.", "On average over the 15 of our bare GeO2 films that had both, one-shot HSE06 differs from self-consistent HSE06 by 0.5% in the energy for each area, +0.01 eV (+0.1%) in the ionisation energy and -0.02 eV (-0.6%) in the gap."], "thickness_at_the_crystal's_density_nm": 1.87, "r²SCAN+rVV10_phase": "Of the 42 bonds that its middle has as cut, it has broken 0, and it has made 0 new. As vectors they lie 0.02 Å from the crystal's. The coordination there is 6.0. So it keeps its phase.", "energies": {"about": "The film's energy over that of its crystal, for the area of its two faces, so it's their mean.", "surface_energy_J_per_m2": {"r²SCAN+rVV10": 2.572, "r²SCAN": 2.31, "PBEsol": 2.16, "LDA": 2.513, "one-shot HSE06": 2.191, "spread_as_percent_of_the_main_value": 16}, "the_compound's_usual_phase": "rutile (P4₂/mnm)", "the_film's_energy_over_that_phase's_crystal_meV_per_cation": {"r²SCAN+rVV10": 479.0, "r²SCAN": 430.2, "PBEsol": 402.2, "LDA": 468.0, "one-shot HSE06": 408.1}}, "r²SCAN+rVV10_stress": {"about": "The film's stress beyond its crystal's, as the mean of its two faces. It's positive where a face would shrink, and x is along the cell's first axis.", "surface_stress_N_per_m": {"xx": 5.02, "yy": 5.02, "xy": 7.05}}, "levels_eV": {"the_top's_vacuum_over_the_bottom's": {"r²SCAN+rVV10": 0.0, "r²SCAN": 0.0, "PBEsol": 0.0, "LDA": 0.0}, "about_the_edges": "Against the vacuum beside each face. The film's own edges are its last filled and first empty levels, wherever in the film they lie. The crystal's edges are those of the bulk, placed by the mean potential at the middle layers' cations, so they leave out surface states and confinement.", "the_film's_own_edges": {"r²SCAN+rVV10": {"top": {"ionisation_energy": 7.16, "electron_affinity": 5.77}, "bottom": {"ionisation_energy": 7.16, "electron_affinity": 5.77}, "gap": 1.4}, "one-shot HSE06": {"top": {"ionisation_energy": 8.06, "electron_affinity": 5.44}, "bottom": {"ionisation_energy": 8.06, "electron_affinity": 5.44}, "gap": 2.63}}, "the_crystal's_edges": {"r²SCAN+rVV10": {"top": {"ionisation_energy": 7.12, "electron_affinity": 4.66}, "bottom": {"ionisation_energy": 7.12, "electron_affinity": 4.66}, "gap": 2.46}, "one-shot HSE06": {"top": {"ionisation_energy": 8.03, "electron_affinity": 4.35}, "bottom": {"ionisation_energy": 8.03, "electron_affinity": 4.35}, "gap": 3.68}}}, "r²SCAN+rVV10_structure": {"about": "Coordinations are Hoppe's effective ones, with their weighted bond lengths. An anion's charge is Bader's, with its hydrogens'. A face's anions are those down to 1.2 Å under its outer layer of cations.", "space_group_within_0.05_A": "Cmmm", "its_cut_leaves_two_like_faces": true, "the_crystal": {"coordination": 6.0, "bond_A": 1.887, "bader_charge_e": 2.59, "anions": ["4 O on 3 cations at 1.89 Å, -1.30 e"]}, "layers_of_cations_from_the_top": {"coordination": [4.0, 5.8, 5.9, 6.0, 6.0, 6.0, 6.0, 6.0, 6.0, 6.0, 5.9, 5.8, 4.0], "bond_A": [1.792, 1.934, 1.887, 1.894, 1.885, 1.89, 1.886, 1.89, 1.885, 1.894, 1.887, 1.934, 1.792], "bader_charge_e": [2.38, 2.53, 2.58, 2.58, 2.59, 2.59, 2.59, 2.59, 2.59, 2.58, 2.58, 2.53, 2.38]}, "spacings_between_them_A": [1.059, 1.684, 1.322, 1.505, 1.408, 1.449, 1.449, 1.408, 1.504, 1.322, 1.684, 1.059], "their_changes_from_the_crystal's_percent": [-26.3, 17.1, -8.0, 4.7, -2.0, 0.8, 0.8, -2.0, 4.7, -8.0, 17.1, -26.3], "each_face's_anions_and_any_foreign_ones_inside": {"top": ["2 O on 2 cations at 1.88 Å, -1.17 e"], "bottom": ["2 O on 2 cations at 1.88 Å, -1.17 e"]}, "cell_A": [[4.404, 0.0, 0.0], [0.0, 4.404, 0.0], [0.0, 0.0, 31.6]], "fractional_positions": {"O": "0.2835 0.2836 0.7782; 0.7218 0.7220 0.7782; 0.2050 0.8006 0.7261; 0.8006 0.2053 0.7261; 0.3073 0.3073 0.6834; 0.6980 0.6983 0.6834; 0.8077 0.1981 0.6360; 0.1979 0.8077 0.6360; 0.3086 0.3086 0.5914; 0.6968 0.6970 0.5914; 0.8083 0.1974 0.5454; 0.1972 0.8083 0.5454; 0.6968 0.6970 0.5000; 0.3086 0.3086 0.5000; 0.1973 0.8084 0.4546; 0.8083 0.1975 0.4546; 0.6968 0.6971 0.4086; 0.3087 0.3087 0.4086; 0.8078 0.1982 0.3640; 0.1980 0.8078 0.3640; 0.6982 0.6985 0.3167; 0.3075 0.3076 0.3166; 0.8008 0.2055 0.2739; 0.2052 0.8009 0.2739; 0.2837 0.2839 0.2218; 0.7220 0.7223 0.2218", "Ge": "0.0026 0.0027 0.7666; 0.5025 0.5026 0.7331; 0.0026 0.0027 0.6799; 0.5026 0.5027 0.6380; 0.0025 0.0027 0.5904; 0.5026 0.5027 0.5458; 0.0025 0.0027 0.5000; 0.5026 0.5027 0.4542; 0.0026 0.0027 0.4096; 0.5027 0.5029 0.3620; 0.0027 0.0029 0.3201; 0.5026 0.5028 0.2669; 0.0028 0.0030 0.2334"}}, "run_times": ["a crystal's r²SCAN+rVV10 relaxation in VASP, with steps from PET-MAD (6 atoms): 347 s on 16 vCPUs (AMD EPYC).", "a search of the faces with the learned potential PET-MAD, 2 runs (39 atoms): 84 to 92 s each on 16 vCPUs (AMD EPYC, Intel Xeon).", "a film's r²SCAN+rVV10 relaxation in VASP, with steps from PET-MAD (39 atoms): 1,149 s on 16 vCPUs (AMD EPYC).", "a film's single points in VASP, in r²SCAN+rVV10, r²SCAN, PBEsol and the LDA, with Bader's charges by critic2 (39 atoms): 1,542 s on 16 vCPUs (AMD EPYC).", "a film's one-shot HSE06 single point in VASP, after one in r²SCAN+rVV10 (39 atoms): 1,590 s on 16 vCPUs (AMD EPYC).", "a crystal's single points in VASP, in r²SCAN+rVV10, r²SCAN, PBEsol and the LDA, with Bader's charges by critic2 (6 atoms): 159 s on 8 vCPUs (AMD EPYC).", "a crystal's one-shot HSE06 single point in VASP, after one in r²SCAN+rVV10 (6 atoms): 295 s on 8 vCPUs (AMD EPYC).", "a crystal's single points in VASP, in r²SCAN+rVV10, r²SCAN, PBEsol and the LDA, with Bader's charges by critic2 (6 atoms): 267 s on 16 vCPUs (AMD EPYC).", "a crystal's one-shot HSE06 single point in VASP, after one in r²SCAN+rVV10 (6 atoms): 287 s on 16 vCPUs (Intel Xeon)."]}